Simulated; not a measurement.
{"formula": "ZnBeTe2", "space_group": "Pmc2_1", "property": "orbital make-up of the electronic states", "method": {"name": "r²SCAN+rVV10, with Löwdin's projections of the states", "program": "our DFT code", "known_error": "In our tests on 61 crystals, our DFT code and VASP agreed within 0.05 eV on a centre and 1 point on a share nine times in ten, but another choice of orbitals often changes a share by 10 to 60% of itself, and typically moves a centre by 0.1 eV, or by 0.3 for an early metal's d and 0.7 for a metal's p."}, "notes": ["Our DFT code projects the states on free atoms' orbitals, made orthogonal by Löwdin's method, and our own script averages over energy, so counts and shares are approximate.", "A shell's centre is the mean energy of the middle 80% of its filled states, over all its element's atoms, and its marks are the means around their 10% and 90% points. Its count includes its share of the bonds, so a formally empty shell has one too.", "In our tests against measurement (in arXiv:1505.05245 and arXiv:2007.11150), r²SCAN put the d states of Zn and Cd 1.6 to 3.2 eV too high.", "Energies are from the valence-band top, and states are counted down to −17 eV. A shell may have gaps between its marks, so its centre is a mean and needn't be a level. Weight in a distant band can pull a mark far out, and the centre too.", "The shares of the highest filled and the lowest empty state are means over any states that are degenerate with them. Those within 0.3 eV can differ, since a flatter band nearby can outweigh that state.", "These states are calculated without spin–orbit coupling, which would split Te 5p.", "The remaining notes are on the crystal's structure and ground state.", "The gap in r²SCAN+rVV10 is typically 20 to 30% too narrow, by our tests.", "With spin–orbit coupling a gap in r²SCAN+rVV10 is usually too narrow, so it needn't be nearer the real one than the gap without."], "caution": "Some of these results are doubtful; see the notes after them.", "structure": {"cell": {"a": 4.118, "b": 7.172, "c": 6.815}, "sites": [["Zn", "2a", 0, 0.1702, 0], ["Be", "2b", 0.5, 0.3381, 0.4963], ["Te", "2a", 0, 0.1796, 0.385], ["Te", "2b", 0.5, 0.3486, 0.8568]], "relaxed_in": "r²SCAN+rVV10", "starting_structure": "a calculated one from the Alexandria database"}, "values": {"filled_shells": {"Zn 3d": {"electrons_per_atom": 10.0, "centre_eV": -7.08, "lower_mark_eV": -7.2, "upper_mark_eV": -6.9}, "Te 5s": {"electrons_per_atom": 1.6, "centre_eV": -11.38, "lower_mark_eV": -12.0, "upper_mark_eV": -8.4}, "Te 5p": {"electrons_per_atom": 4.6, "centre_eV": -2.79, "lower_mark_eV": -5.3, "upper_mark_eV": -1.1}}, "shares_within_0.3_eV_of_the_valence_band_top_percent": {"Te 5p": 92, "Zn 3d": 2, "the rest": 5}, "shares_within_0.3_eV_of_the_conduction_band_bottom_percent": {"Te 5p": 19, "Te 5s": 7, "the rest": 74}, "shares_of_the_highest_filled_state_percent": {"Te 5p": 94, "Zn 3d": 3, "the rest": 3}, "shares_of_the_lowest_empty_state_percent": {"Te 5p": 22, "Te 5s": 4, "the rest": 74}}, "ground_state": {"method": "r²SCAN+rVV10", "program": "our DFT code", "energy_above_hull_meV_per_atom": 18, "magnetic_order": "none"}, "notes_on_the_results": {"notes": ["The rest of the states lies in shells that aren't named, such as most elements' outer s, or in no orbital, as between the atoms. At the conduction-band bottom it is so large that the named shells are a poor description. Most metals' empty p shells aren't projected on, so their neighbours' counts and shares take in part of that weight."]}, "run_times": {"this_property": ["Our DFT code, r²SCAN+rVV10 single point with density of states (8 atoms, 96 k-points, 896-point k-mesh for the density of states): 29 s on 16 vCPUs (AMD EPYC)."]}}